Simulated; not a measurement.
{"formula": "HgIn2ZrBr6", "space_group": "R3", "property": "relaxed structure and formation energy", "method": {"name": "r²SCAN+rVV10", "program": "our DFT code"}, "notes": ["The values with spin–orbit coupling rest on a further run, with no atom moved. All the others leave it out. In our tests on six compounds, our DFT code and VASP differed by 0.01 eV per atom on average in the coupling's effect on the formation energy.", "The hull is built from a list of measured and predicted phases of these elements, in the same method. Most of those were relaxed by a learned potential and then loosely by DFT, which in a few left the potential's cell as it was.", "In our tests the cohesive energies of 22 transition metals missed by 0.4 eV per atom on average, and a compound carries its elements' errors in proportion.", "A label such as In1 counts that element's sites, in the structure's order.", "Our list of phases has no other structure of this formula, so none was compared.", "The gap of a halide in r²SCAN+rVV10 is typically 25 to 35% too narrow, by our tests."], "values": {"formation_energy_eV_per_atom": -1.027, "energy_above_hull_meV_per_atom": 93, "cohesive_energy_eV_per_atom": 3.12, "band_gap_eV": 2.01, "gap_is_direct": false, "least_direct_gap_eV": 2.06, "density_g_per_cm3": 4.49, "volume_Å3_per_atom": 37.0, "magnetic_order": "none", "formation_energy_with_spin_orbit_eV_per_atom": -1.012, "band_gap_with_spin_orbit_eV": 1.95, "least_direct_gap_with_spin_orbit_eV": 1.99, "dimensions_of_bonding": 3, "is_polar": true, "nearest_neighbours_Å": {"Zr–Br": 2.61, "In–Br": 3.18, "Hg–In": 3.29}, "neighbours": {"Hg": "1 In at 3.29 Å", "In1": "6 Br (3 at 3.22 and 3 at 3.24 Å) and 1 Hg at 3.29 Å", "In2": "6 Br (3 at 3.18 and 3 at 3.29 Å)", "Zr": "6 Br (3 at 2.61 and 3 at 2.66 Å) [ZrBr₆ octahedron]", "Br1": "1 Zr at 2.61 Å and 2 In at 3.24 and 3.29 Å", "Br2": "1 Zr at 2.66 Å and 2 In at 3.18 and 3.22 Å"}, "shortest_distances_of_other_pairs_Å": {"In–Zr": 3.91}, "lowest_mixture_of_other_formulas": [{"formula": "In2ZrBr6", "space_group": "P2_1/c", "share_of_atoms": 0.9, "formation_energy_eV_per_atom": -1.244, "structure_is_from": "OQMD"}, {"formula": "Hg", "share_of_atoms": 0.1}], "energy_above_that_mixture_meV_per_atom": 93}, "structure": {"cell": {"a": 7.42, "c": 23.278}, "sites": [["Hg", "3a", 0, 0, 0], ["In", "3a", 0, 0, 0.1415], ["In", "3a", 0, 0, 0.671], ["Zr", "3a", 0, 0, 0.5028], ["Br", "9b", 0.0827, 0.3221, 0.4393], ["Br", "9b", 0.0875, 0.7394, 0.237]], "relaxed_in": "r²SCAN+rVV10", "before_relaxation": {"source": "a calculated one from the Alexandria database", "space_group": "R3", "cell": {"a": 7.95, "c": 22.671}, "sites": [["Hg", "3a", 0, 0, 0], ["In", "3a", 0, 0, 0.1543], ["In", "3a", 0, 0, 0.6759], ["Zr", "3a", 0, 0, 0.4986], ["Br", "9b", 0.0345, 0.2907, 0.434], ["Br", "9b", 0.0885, 0.712, 0.2366]]}}, "notes_on_the_results": {"notes": ["DFT reaches this structure both by itself and after a learned potential has taken the relaxation's first steps. No distortion of lower symmetry was looked for, except any that an order of spins or orbitals brings, so the crystal may be unstable against one.", "Through its 6 Br, In1 shares edges with 3 Zr, and corners with 6 In (In–Br–In 110 to 156°). Through its 6 Br, In2 shares a face with 1 Zr, and corners with 6 In (In–Br–In 110 to 156°) and 3 Zr. Through its 6 Br, Zr shares a face with 1 In, edges with 3 In, and corners with 3 In. That count leaves out Hg.", "The formation energy is relative to solid Hg, fcc In, ω-Zr (lower in r²SCAN+rVV10 than its usual form) and solid Br₂.", "No moments survive from a start with parallel spins.", "The band gap is indirect, from a point near k = (0, 0, 0.6) to the zone-boundary point k = (0.5, 0, 0.5). The least direct gap lies at a point near k = (0.06, 0.03, 0.68). Here k is in the reciprocal axes of the conventional cell."], "on_the_method": {"known_error": "On compounds with a large volume per atom in our tests, it missed measured formation enthalpies by 0.06 eV per atom and volumes by 1.7% on average. Its competing phases and elements may have used any of our builds. Put on one zero, their energies agreed within 0.13 meV per atom in nine of ten, but about one magnetic run in fifty ended in another state."}}, "run_times": {"relaxation_and_ground_state": ["The learned potential PET-MAD, first guess at the structure, which DFT may not use (10 atoms): 13 s on 4 vCPUs (Intel Xeon).", "Our DFT code, r²SCAN+rVV10 single point, 3 runs (10 atoms, 25 k-points): from 10 s to 39 s (spin-polarised) on 4 vCPUs (Intel Xeon), summing to 68 s.", "Our DFT code, r²SCAN+rVV10 relaxation, 3 runs (10 atoms): from 15 s (25 k-points, 2 steps) to 66 s (25 k-points, 11 steps) on 4 vCPUs (Intel Xeon), summing to 1.8 min.", "Our DFT code, r²SCAN+rVV10 relaxation (10 atoms, 100 k-points, 2 steps): 7 s on 16 vCPUs (Intel Xeon).", "Our DFT code, r²SCAN+rVV10 single point with band energies (10 atoms, 25 k-points, bands at 51 k-points): 13 s on 16 vCPUs (Intel Xeon).", "Our DFT code, r²SCAN+rVV10 single point with band energies, 3 runs (10 atoms, 25 k-points): from 15 s (bands at 15 k-points) to 53 s (bands at 31 k-points) on 4 vCPUs (Intel Xeon), summing to 87 s.", "Our DFT code, r²SCAN+rVV10+SOC single point with band energies (10 atoms, 25 k-points, bands at 12 k-points): 11 s on 16 vCPUs (AMD EPYC).", "Together these used 27 vCPU-minutes."]}}